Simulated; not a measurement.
{"formula": "TiWGe", "space_group": "Pnma", "property": "optical response and colour of a metal", "method": {"name": "r²SCAN", "program": "dft", "known_error": "In our tests on 21 metals, its reflectance near 633 nm missed the measured one by 4 percentage points in the median, but by 19 to 28 in copper, TiN and AuAl₂, and in an earlier test by 38 in VN."}, "notes": ["The spectrum is that of independent particles, without local fields or spin–orbit coupling. The free electrons' damping isn't calculated, but taken as 0.1 eV. The transitions between bands are smeared by 0.1 eV, and their lifetimes, which would smooth peaks and dips, are left out.", "A reflectance is a flat surface's at normal incidence, and the colour is that of its mirror reflection in daylight. They and ε are means over polarisations. The film is free-standing and has that mean ε, and the sunlight is AM1.5G. The sphere is far smaller than the wavelength, and a value for a range is a mean over photon energy.", "The lowest plasmon is taken as the first energy at which ε₁ rises through zero with an ε₂ under 2, or under 5 if that zero is sharp. The strongest peak of energy loss can lie far higher. Over 8 eV ε₁ often grazes zero, so the plasmon can be many eV wide, and another zero could have counted. Its energy hasn't been tested against measurement."], "structure": {"cell": {"a": 6.78, "b": 3.408, "c": 8.212}, "sites": [["Ti", "4c", 0.0525, 0.25, 0.1686], ["W", "4c", 0.1317, 0.25, 0.5628], ["Ge", "4c", 0.2412, 0.25, 0.8596]], "relaxed_in": "r²SCAN", "starting_structure": "a calculated one from the Alexandria database"}, "values": {"unscreened_plasma_energy_of_free_electrons_eV": 3.31, "least_unscreened_plasma_energy_over_polarisations_eV": 2.83, "polarisation_of_plasmon_and_onset": "along a", "lowest_plasmon_eV": 20.77, "interband_onset_eV": null, "reflectance_percent": {"450 nm": 49, "550 nm": 53, "633 nm": 54, "650 nm": 53}, "permittivity_at_633_nm": {"ε1": 5.5, "ε2": 24}, "interband_ε2": {"0.5 eV": 69, "0.75 eV": 42, "1 eV": 33, "1.25 eV": 28, "1.5 eV": 23, "2 eV": 24, "3 eV": 16, "5 eV": 8.5}, "colour_CIELAB": {"L*": 78, "a*": 0, "b*": 4, "C*": 4}, "sunlight_absorbed_by_an_opaque_piece_percent": 44, "daylight_through_a_10_nm_film_percent": 20, "width_of_hyperbolic_range_eV": 0.0, "absorption_of_a_small_sphere_in_water_um2_per_um3": {"400 to 700 nm": 12, "700 to 1350 nm": 4.9}, "mean_interband_ε2_from_800_to_2500_nm": 36}, "ground_state": {"method": "r²SCAN", "program": "dft", "energy_above_hull_meV_per_atom": 61, "magnetic_order": "none"}, "notes_on_the_results": {"notes": ["The free electrons' plasma energy is 3.31 eV (3.7 along a, 2.8 along b and 3.4 along c). The plasmon is given for light polarised along a, where the crystal conducts best. That polarisation's ε₁ first rises through zero at 1.42 eV, but with an ε₂ of 23 that is too damped to count as a plasmon. The lowest zero that is sharp, or has little loss, is the plasmon at 20.77 eV.", "For light polarised along a, the ε₂ of the transitions between bands is already over 1 at 0.3 eV, the lowest energy that is looked at, so no onset is given. A clear window, in which it stays under 1 just above the plasmon, is looked for only where the plasmon lies under 5 eV.", "At 633 nm, depending on the polarisation, it reflects 53% along a, 55% along b and 54% along c, a contrast of 2 points.", "The absorption of a small sphere of it in water has no strong, clear peak between 0.5 and 5 eV, but rises to 55 μm² per μm³ by 5 eV. The sphere's plasmon needs ε₁ near −3.5 and a small ε₂.", "From 5.43 eV to 6.41 eV, ε₁ is negative for one polarisation and positive for another, and that is the widest of several such stretches. But to count as hyperbolic it has to be larger in size than ε₂ in both, and no such range is 0.05 eV wide. Within that stretch it comes nearest at 5.89 eV, where ε is −2.2 + 11i along a, 1.6 + 9.2i along b and 2.0 + 10i along c."]}, "run_times": {"this_property": ["r²SCAN single point with independent-particle optics (12 atoms, 320 k-points, 160-point k-mesh for the optics, 182 bands, k·p interpolation between the k-points): 1.7 min on 4 vCPUs (AMD EPYC)."]}}